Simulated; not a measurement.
{"material": "amorphous La₀.₈Sn₀.₂O₁.₆ on GaN", "family": "amorphous insulators on GaN and silicon carbide", "design": {"channel": "GaN", "host": "La", "guest": "Sn", "share": 0.2, "nitrogen": 0}, "what": "one periodic stack of amorphous La₀.₈Sn₀.₂O₁.₆ and GaN(0001), with two interfaces", "formula": "Ga120La32Sn8H18N120O73", "method": "Quenched from the melt with the learned potential PET-MAD, and partly relaxed in r²SCAN with the channel's inner planes held. The barriers use this stack's line-up, HSE06 edges for the channel, and dielectric-dependent PBE0 edges for the vibrating glass. The channel is two mirrored halves, whose backs are capped with hydrogen and face each other across a gap.", "check_against_measurements": {"summary": "Barriers for holes were compared with 18 photoemission values from three groups, mostly of simple oxides on GaN. A change of insulator within one group's values was 0.63 eV off, against 1.03 eV for predicting no change, but among the metal oxides alone it was hardly better than predicting no change. Barriers for electrons failed the same check (1.6 eV off, no better than no change), and oxynitrides, the interface's own dipole and the other properties are unchecked.", "properties": {"barrier for holes": {"bar": "missed, with an error in a change of 0.63 eV, where 0.5 was allowed and predicting no change gives 1.03", "least_change_taken_as_resolved": "0.65 eV"}}, "failed": {"barrier for electrons": "an error in a change of 1.63 eV, against a bar of 0.50 and 1.60 for predicting no change"}}, "known_limit": "Against 12 measured cases on GaN and SiC, ten of this method's conduction edges were within about 0.8 eV, as often high as low. MgO's was about 3 eV too low, and that of an oxide of Al and Ti 1.5 eV too high. So a change in the barrier for electrons between insulators was no better than predicting none.", "caveats": ["By our own rule, a cell is partly crystallised if its cations' strongest Bragg peak is over half a perfect crystal's. Glassy ones have 0.15 to 0.4 of it, and some lie between.", "The hybrid's gaps of these glasses can miss those of real films by about 2 eV either way. Silica's is 9.9 eV against a measured 8.9 (Afanas'ev and Stesmans, 2000), and MgO's barriers on GaN are 2.3 eV for holes and 0.1 for electrons, against a measured 1.2 and 2.8 (Supardan and colleagues, 2019)."], "against_photoemission": "This very pair wasn't compared. In the check's La₂O₃ on GaN, the barrier for holes is 0.97 eV below one group's measured value. This design may miss by another amount.", "quench_ps": 13.8, "partly_crystallised": false, "strongest_bragg_peak_of_the_cations": 0.375, "barriers_ev": {"electrons": 1.275, "holes": 0.478}, "r2scan_gap_at_one_k_point_ev": 2.268, "largest_force_left_ev_angstrom": 0.127, "structure_from_learned_potential": {"lattice_angstrom": [[9.567, 5.524, 0.0], [-9.567, 5.524, 0.0], [0.0, 0.0, 48.553]], "sites_fractional": [["Ga", 0.0169, 0.5009, 0.575], ["Ga", 0.1702, 0.8318, 0.5777], ["Ga", 0.9986, 0.9996, 0.5795], ["Ga", 0.1644, 0.3458, 0.5744], ["Ga", 0.3153, 0.6467, 0.5747], ["Ga", 0.3328, 0.1625, 0.5797], ["Ga", 0.4952, 0.4909, 0.58], ["Ga", 0.6623, 0.8251, 0.5711], ["Ga", 0.4973, 0.9932, 0.5817], ["Ga", 0.6639, 0.3274, 0.5808], ["Ga", 0.8392, 0.6639, 0.5814], ["Ga", 0.8302, 0.1642, 0.5783], ["N", 0.1672, 0.67, 0.5611], ["N", 0.3358, 0.9989, 0.5652], ["N", 0.1655, 0.1717, 0.5667], ["N", 0.3392, 0.497, 0.5624], ["N", 0.4911, 0.8215, 0.5663], ["N", 0.5005, 0.3294, 0.5656], ["N", 0.6674, 0.6589, 0.5663], ["N", 0.829, 0.9954, 0.5649], ["N", 0.6618, 0.1601, 0.5659], ["N", 0.8392, 0.4958, 0.5674], ["N", 0.0004, 0.8333, 0.5658], ["N", 0.9925, 0.3257, 0.5621], ["Ga", 0.1663, 0.6677, 0.5223], ["Ga", 0.334, 0.0001, 0.5251], ["Ga", 0.1673, 0.167, 0.5251], ["Ga", 0.3351, 0.4996, 0.5229], ["Ga", 0.4974, 0.8332, 0.5242], ["Ga", 0.5, 0.3322, 0.5253], ["Ga", 0.6669, 0.663, 0.5245], ["Ga", 0.8351, 0.0016, 0.524], ["Ga", 0.6655, 0.1662, 0.5255], ["Ga", 0.8334, 0.4989, 0.5256], ["Ga", 0.9999, 0.8329, 0.5253], ["Ga", 0.9986, 0.3322, 0.5228], ["N", 0.0, 0.5, 0.5112], ["N", 0.1667, 0.8333, 0.5112], ["N", 0.0, 0.0, 0.5112], ["N", 0.1667, 0.3333, 0.5112], ["N", 0.3333, 0.6667, 0.5112], ["N", 0.3333, 0.1667, 0.5112], ["N", 0.5, 0.5, 0.5112], ["N", 0.6667, 0.8333, 0.5112], ["N", 0.5, 0.0, 0.5112], ["N", 0.6667, 0.3333, 0.5112], ["N", 0.8333, 0.6667, 0.5112], ["N", 0.8333, 0.1667, 0.5112], ["Ga", 0.0, 0.5, 0.4709], ["Ga", 0.1667, 0.8333, 0.4709], ["Ga", 0.0, 0.0, 0.4709], ["Ga", 0.1667, 0.3333, 0.4709], ["Ga", 0.3333, 0.6667, 0.4709], ["Ga", 0.3333, 0.1667, 0.4709], ["Ga", 0.5, 0.5, 0.4709], ["Ga", 0.6667, 0.8333, 0.4709], ["Ga", 0.5, 0.0, 0.4709], ["Ga", 0.6667, 0.3333, 0.4709], ["Ga", 0.8333, 0.6667, 0.4709], ["Ga", 0.8333, 0.1667, 0.4709], ["N", 0.1667, 0.6667, 0.4577], ["N", 0.3333, 1.0, 0.4577], ["N", 0.1667, 0.1667, 0.4577], ["N", 0.3333, 0.5, 0.4577], ["N", 0.5, 0.8333, 0.4577], ["N", 0.5, 0.3333, 0.4577], ["N", 0.6667, 0.6667, 0.4577], ["N", 0.8333, 1.0, 0.4577], ["N", 0.6667, 0.1667, 0.4577], ["N", 0.8333, 0.5, 0.4577], ["N", 0.0, 0.8333, 0.4577], ["N", 1.0, 0.3333, 0.4577], ["Ga", 0.1667, 0.6667, 0.4174], ["Ga", 0.3333, 1.0, 0.4174], ["Ga", 0.1667, 0.1667, 0.4174], ["Ga", 0.3333, 0.5, 0.4174], ["Ga", 0.5, 0.8333, 0.4174], ["Ga", 0.5, 0.3333, 0.4174], ["Ga", 0.6667, 0.6667, 0.4174], ["Ga", 0.8333, 1.0, 0.4174], ["Ga", 0.6667, 0.1667, 0.4174], ["Ga", 0.8333, 0.5, 0.4174], ["Ga", 0.0, 0.8333, 0.4174], ["Ga", 1.0, 0.3333, 0.4174], ["N", 0.0, 0.5, 0.4042], ["N", 0.1667, 0.8333, 0.4042], ["N", 0.0, 0.0, 0.4042], ["N", 0.1667, 0.3333, 0.4042], ["N", 0.3333, 0.6667, 0.4042], ["N", 0.3333, 0.1667, 0.4042], ["N", 0.5, 0.5, 0.4042], ["N", 0.6667, 0.8333, 0.4042], ["N", 0.5, 0.0, 0.4042], ["N", 0.6667, 0.3333, 0.4042], ["N", 0.8333, 0.6667, 0.4042], ["N", 0.8333, 0.1667, 0.4042], ["Ga", 0.0, 0.5, 0.3639], ["Ga", 0.1667, 0.8333, 0.3639], ["Ga", 0.0, 0.0, 0.3639], ["Ga", 0.1667, 0.3333, 0.3639], ["Ga", 0.3333, 0.6667, 0.3639], ["Ga", 0.3333, 0.1667, 0.3639], ["Ga", 0.5, 0.5, 0.3639], ["Ga", 0.6667, 0.8333, 0.3639], ["Ga", 0.5, 0.0, 0.3639], ["Ga", 0.6667, 0.3333, 0.3639], ["Ga", 0.8333, 0.6667, 0.3639], ["Ga", 0.8333, 0.1667, 0.3639], ["N", 0.1667, 0.6667, 0.3507], ["N", 0.3333, 1.0, 0.3507], ["N", 0.1667, 0.1667, 0.3507], ["N", 0.3333, 0.5, 0.3507], ["N", 0.5, 0.8333, 0.3507], ["N", 0.5, 0.3333, 0.3507], ["N", 0.6667, 0.6667, 0.3507], ["N", 0.8333, 1.0, 0.3507], ["N", 0.6667, 0.1667, 0.3507], ["N", 0.8333, 0.5, 0.3507], ["N", 0.0, 0.8333, 0.3507], ["N", 1.0, 0.3333, 0.3507], ["H", 0.3333, 1.0, 0.3297], ["H", 0.1667, 0.1667, 0.3297], ["H", 0.3333, 0.5, 0.3297], ["H", 0.5, 0.8333, 0.3297], ["H", 0.6667, 0.6667, 0.3297], ["H", 0.6667, 0.1667, 0.3297], ["H", 0.8333, 0.5, 0.3297], ["H", 0.0, 0.8333, 0.3297], ["H", 1.0, 0.3333, 0.3297], ["Ga", 0.0039, 0.5042, 0.0021], ["Ga", 0.1698, 0.8348, 0.9988], ["Ga", 0.9961, 0.9999, 0.9964], ["Ga", 0.1648, 0.331, 0.0104], ["Ga", 0.3315, 0.6598, 0.9985], ["Ga", 0.3311, 0.1663, 0.9989], ["Ga", 0.5036, 0.4959, 0.9986], ["Ga", 0.6643, 0.83, 0.9962], ["Ga", 0.5022, 0.0013, 0.9994], ["Ga", 0.6748, 0.335, 0.0011], ["Ga", 0.8405, 0.6667, 0.001], ["Ga", 0.8319, 0.1639, 0.0028], ["N", 0.1713, 0.6694, 0.0133], ["N", 0.3339, 0.0014, 0.0124], ["N", 0.1626, 0.1619, 0.0133], ["N", 0.3368, 0.4967, 0.0136], ["N", 0.4991, 0.8294, 0.0116], ["N", 0.5023, 0.3303, 0.0124], ["N", 0.6685, 0.6658, 0.0114], ["N", 0.8301, 0.9941, 0.0124], ["N", 0.6669, 0.1657, 0.0144], ["N", 0.8371, 0.5009, 0.0149], ["N", 0.0043, 0.8389, 0.0122], ["N", 0.9995, 0.3349, 0.0149], ["Ga", 0.1681, 0.6682, 0.0534], ["Ga", 0.3336, 0.9998, 0.0529], ["Ga", 0.166, 0.1623, 0.0543], ["Ga", 0.337, 0.503, 0.0545], ["Ga", 0.5009, 0.8334, 0.0524], ["Ga", 0.5002, 0.3329, 0.053], ["Ga", 0.6671, 0.6674, 0.0525], ["Ga", 0.8327, 0.9975, 0.0528], ["Ga", 0.6656, 0.1662, 0.054], ["Ga", 0.8333, 0.5002, 0.0544], ["Ga", 0.0012, 0.8346, 0.0528], ["Ga", 0.9975, 0.3337, 0.0554], ["N", 0.0, 0.5, 0.0667], ["N", 0.1667, 0.8333, 0.0667], ["N", 0.0, 0.0, 0.0667], ["N", 0.1667, 0.3333, 0.0667], ["N", 0.3333, 0.6667, 0.0667], ["N", 0.3333, 0.1667, 0.0667], ["N", 0.5, 0.5, 0.0667], ["N", 0.6667, 0.8333, 0.0667], ["N", 0.5, 0.0, 0.0667], ["N", 0.6667, 0.3333, 0.0667], ["N", 0.8333, 0.6667, 0.0667], ["N", 0.8333, 0.1667, 0.0667], ["Ga", 0.0, 0.5, 0.107], ["Ga", 0.1667, 0.8333, 0.107], ["Ga", 0.0, 0.0, 0.107], ["Ga", 0.1667, 0.3333, 0.107], ["Ga", 0.3333, 0.6667, 0.107], ["Ga", 0.3333, 0.1667, 0.107], ["Ga", 0.5, 0.5, 0.107], ["Ga", 0.6667, 0.8333, 0.107], ["Ga", 0.5, 0.0, 0.107], ["Ga", 0.6667, 0.3333, 0.107], ["Ga", 0.8333, 0.6667, 0.107], ["Ga", 0.8333, 0.1667, 0.107], ["N", 0.1667, 0.6667, 0.1202], ["N", 0.3333, 1.0, 0.1202], ["N", 0.1667, 0.1667, 0.1202], ["N", 0.3333, 0.5, 0.1202], ["N", 0.5, 0.8333, 0.1202], ["N", 0.5, 0.3333, 0.1202], ["N", 0.6667, 0.6667, 0.1202], ["N", 0.8333, 1.0, 0.1202], ["N", 0.6667, 0.1667, 0.1202], ["N", 0.8333, 0.5, 0.1202], ["N", 0.0, 0.8333, 0.1202], ["N", 1.0, 0.3333, 0.1202], ["Ga", 0.1667, 0.6667, 0.1605], ["Ga", 0.3333, 1.0, 0.1605], ["Ga", 0.1667, 0.1667, 0.1605], ["Ga", 0.3333, 0.5, 0.1605], ["Ga", 0.5, 0.8333, 0.1605], ["Ga", 0.5, 0.3333, 0.1605], ["Ga", 0.6667, 0.6667, 0.1605], ["Ga", 0.8333, 1.0, 0.1605], ["Ga", 0.6667, 0.1667, 0.1605], ["Ga", 0.8333, 0.5, 0.1605], ["Ga", 0.0, 0.8333, 0.1605], ["Ga", 1.0, 0.3333, 0.1605], ["N", 0.0, 0.5, 0.1737], ["N", 0.1667, 0.8333, 0.1737], ["N", 0.0, 0.0, 0.1737], ["N", 0.1667, 0.3333, 0.1737], ["N", 0.3333, 0.6667, 0.1737], ["N", 0.3333, 0.1667, 0.1737], ["N", 0.5, 0.5, 0.1737], ["N", 0.6667, 0.8333, 0.1737], ["N", 0.5, 0.0, 0.1737], ["N", 0.6667, 0.3333, 0.1737], ["N", 0.8333, 0.6667, 0.1737], ["N", 0.8333, 0.1667, 0.1737], ["Ga", 0.0, 0.5, 0.214], ["Ga", 0.1667, 0.8333, 0.214], ["Ga", 0.0, 0.0, 0.214], ["Ga", 0.1667, 0.3333, 0.214], ["Ga", 0.3333, 0.6667, 0.214], ["Ga", 0.3333, 0.1667, 0.214], ["Ga", 0.5, 0.5, 0.214], ["Ga", 0.6667, 0.8333, 0.214], ["Ga", 0.5, 0.0, 0.214], ["Ga", 0.6667, 0.3333, 0.214], ["Ga", 0.8333, 0.6667, 0.214], ["Ga", 0.8333, 0.1667, 0.214], ["N", 0.1667, 0.6667, 0.2272], ["N", 0.3333, 1.0, 0.2272], ["N", 0.1667, 0.1667, 0.2272], ["N", 0.3333, 0.5, 0.2272], ["N", 0.5, 0.8333, 0.2272], ["N", 0.5, 0.3333, 0.2272], ["N", 0.6667, 0.6667, 0.2272], ["N", 0.8333, 1.0, 0.2272], ["N", 0.6667, 0.1667, 0.2272], ["N", 0.8333, 0.5, 0.2272], ["N", 0.0, 0.8333, 0.2272], ["N", 1.0, 0.3333, 0.2272], ["H", 0.3333, 1.0, 0.2482], ["H", 0.1667, 0.1667, 0.2482], ["H", 0.3333, 0.5, 0.2482], ["H", 0.5, 0.8333, 0.2482], ["H", 0.6667, 0.6667, 0.2482], ["H", 0.6667, 0.1667, 0.2482], ["H", 0.8333, 0.5, 0.2482], ["H", 0.0, 0.8333, 0.2482], ["H", 1.0, 0.3333, 0.2482], ["Sn", 0.8622, 0.3345, 0.9425], ["Sn", 0.6965, 0.5071, 0.8192], ["O", 0.2689, 0.9084, 0.6686], ["O", 0.5649, 0.5805, 0.7002], ["La", 0.1515, 0.0046, 0.9261], ["O", 0.4584, 0.474, 0.6169], ["O", 0.4967, 0.864, 0.8868], ["O", 0.0814, 0.6541, 0.7808], ["La", 0.7318, 0.3074, 0.8734], ["La", 0.4728, 0.1268, 0.6478], ["La", 0.3813, 0.1859, 0.8085], ["O", 0.799, 0.4089, 0.7994], ["Sn", 0.9366, 0.4577, 0.7645], ["La", 0.0416, 0.5446, 0.8271], ["La", 0.9821, 0.7998, 0.7686], ["O", 0.8753, 0.0015, 0.883], ["O", 0.251, 0.4688, 0.6664], ["O", 0.0933, 0.7218, 0.856], ["Sn", 0.7403, 0.773, 0.6973], ["O", 0.7227, 0.1895, 0.9159], ["O", 0.8989, 0.7514, 0.6838], ["O", 0.4944, 0.4792, 0.9605], ["O", 0.2907, 0.6587, 0.8204], ["O", 0.84, 0.7011, 0.8058], ["La", 0.234, 0.1193, 0.706], ["O", 0.5783, 0.6052, 0.836], ["O", 0.9562, 0.7698, 0.9144], ["O", 0.8214, 0.5271, 0.8519], ["O", 0.3284, 0.711, 0.6957], ["O", 0.5986, 0.3982, 0.9048], ["O", 0.309, 0.177, 0.9614], ["O", 0.7518, 0.2398, 0.7443], ["La", 0.9608, 0.5922, 0.7006], ["O", 0.1665, 0.5019, 0.6016], ["O", 0.9153, 0.4873, 0.9127], ["O", 0.3029, 0.5115, 0.9004], ["O", 0.8643, 0.1903, 0.6149], ["O", 0.2464, 0.2382, 0.9051], ["O", 0.7231, 0.1206, 0.8455], ["La", 0.8403, 0.0282, 0.6489], ["O", 0.4596, 0.6026, 0.7569], ["Sn", 0.5436, 0.1418, 0.7408], ["La", 0.2645, 0.3822, 0.943], ["La", 0.6065, 0.496, 0.7445], ["O", 0.1652, 0.8679, 0.7261], ["O", 0.1274, 0.9905, 0.872], ["O", 0.7597, 0.958, 0.7066], ["La", 0.4825, 0.4642, 0.8757], ["O", 0.9971, 0.3471, 0.7885], ["O", 0.9932, 0.0194, 0.9585], ["Sn", 0.0202, 0.6646, 0.9393], ["La", 0.3469, 0.8473, 0.791], ["O", 0.2417, 0.2987, 0.8222], ["O", 0.8728, 0.2301, 0.6723], ["La", 0.3077, 0.505, 0.7107], ["O", 0.1529, 0.2533, 0.7297], ["O", 0.6661, 0.6917, 0.8899], ["O", 0.5764, 0.8808, 0.7992], ["La", 0.2775, 0.6883, 0.6457], ["Sn", 0.3318, 0.8814, 0.7074], ["La", 0.8154, 0.0242, 0.9309], ["La", 0.4018, 0.545, 0.8046], ["O", 0.3535, 0.002, 0.9132], ["O", 0.774, 0.7538, 0.7393], ["O", 0.8391, 0.6567, 0.619], ["O", 0.3575, 0.9831, 0.8264], ["O", 0.0701, 0.0908, 0.6715], ["O", 0.6569, 0.3249, 0.6189], ["La", 0.5087, 0.2055, 0.9365], ["O", 0.1743, 0.79, 0.6137], ["O", 0.0591, 0.604, 0.6582], ["O", 0.8648, 0.6584, 0.9637], ["O", 0.0366, 0.452, 0.729], ["O", 0.0315, 0.3227, 0.9235], ["O", 0.5031, 0.9748, 0.6189], ["La", 0.8786, 0.3871, 0.6405], ["O", 0.174, 0.8284, 0.9602], ["O", 0.3177, 0.142, 0.6172], ["O", 0.4453, 0.252, 0.7385], ["O", 0.5401, 0.4308, 0.7906], ["La", 0.6503, 0.877, 0.8582], ["O", 0.3191, 0.6184, 0.9617], ["La", 0.917, 0.769, 0.8673], ["O", 0.7073, 0.3473, 0.9634], ["La", 0.0948, 0.1816, 0.8684], ["O", 0.0199, 0.3883, 0.8646], ["O", 0.8463, 0.5527, 0.7451], ["O", 0.8608, 0.0567, 0.7695], ["La", 0.6903, 0.6284, 0.9339], ["O", 0.6937, 0.7821, 0.657], ["La", 0.913, 0.1999, 0.7163], ["La", 0.2321, 0.28, 0.6407], ["O", 0.0117, 0.505, 0.9638], ["O", 0.8546, 0.1818, 0.9657], ["La", 0.41, 0.8187, 0.9342], ["O", 0.3757, 0.2629, 0.6711], ["O", 0.9916, 0.0001, 0.617], ["O", 0.552, 0.3283, 0.8436], ["O", 0.4809, 0.0847, 0.7008], ["La", 0.7373, 0.1513, 0.7997], ["La", 0.0473, 0.8481, 0.643], ["La", 0.3006, 0.8956, 0.8694], ["O", 0.5105, 0.0138, 0.962], ["La", 0.6454, 0.8573, 0.7553], ["O", 0.1801, 0.6888, 0.9122], ["La", 0.6416, 0.5369, 0.6493], ["La", 0.0932, 0.1995, 0.7778], ["O", 0.5178, 0.1129, 0.7818], ["Sn", 0.1109, 0.4941, 0.8983], ["O", 0.7658, 0.4446, 0.6739], ["O", 0.6636, 0.8252, 0.9572], ["O", 0.4605, 0.9207, 0.7421], ["O", 0.154, 0.0311, 0.7826]]}, "structure_after_r2scan": {"lattice_angstrom": [[9.567, 5.524, 0.0], [-9.567, 5.524, 0.0], [0.0, 0.0, 48.553]], "sites_fractional": [["Ga", 0.0205, 0.5057, 0.5762], ["Ga", 0.1687, 0.8373, 0.5774], ["Ga", 0.9971, 0.0036, 0.5796], ["Ga", 0.1644, 0.3405, 0.572], ["Ga", 0.3139, 0.6489, 0.5764], ["Ga", 0.3316, 0.1684, 0.5795], ["Ga", 0.4972, 0.4981, 0.5796], ["Ga", 0.6633, 0.8296, 0.572], ["Ga", 0.4949, 0.9957, 0.5824], ["Ga", 0.6624, 0.3309, 0.5807], ["Ga", 0.8376, 0.6654, 0.5814], ["Ga", 0.8314, 0.1728, 0.5789], ["N", 0.1683, 0.6753, 0.5615], ["N", 0.336, 0.0046, 0.5653], ["N", 0.1639, 0.1697, 0.5651], ["N", 0.3362, 0.4991, 0.5625], ["N", 0.4906, 0.8241, 0.5669], ["N", 0.5002, 0.335, 0.5653], ["N", 0.6686, 0.6639, 0.5657], ["N", 0.8284, 0.0017, 0.5652], ["N", 0.6603, 0.1628, 0.5661], ["N", 0.8401, 0.4977, 0.5674], ["N", 0.9978, 0.8364, 0.5657], ["N", 0.9962, 0.3317, 0.5623], ["Ga", 0.1664, 0.6681, 0.5228], ["Ga", 0.3343, 0.0009, 0.5254], ["Ga", 0.167, 0.166, 0.5245], ["Ga", 0.3353, 0.5007, 0.5231], ["Ga", 0.497, 0.8332, 0.5248], ["Ga", 0.5, 0.333, 0.5254], ["Ga", 0.6673, 0.6642, 0.5247], ["Ga", 0.8347, 0.0022, 0.5244], ["Ga", 0.6649, 0.1662, 0.5259], ["Ga", 0.8339, 0.4993, 0.5259], ["Ga", 0.9994, 0.8332, 0.5255], ["Ga", 0.9983, 0.3329, 0.5229], ["N", 0.0, 0.5, 0.5112], ["N", 0.1667, 0.8333, 0.5112], ["N", 0.0, 0.0, 0.5112], ["N", 0.1667, 0.3333, 0.5112], ["N", 0.3333, 0.6667, 0.5112], ["N", 0.3333, 0.1667, 0.5112], ["N", 0.5, 0.5, 0.5112], ["N", 0.6667, 0.8333, 0.5112], ["N", 0.5, 0.0, 0.5112], ["N", 0.6667, 0.3333, 0.5112], ["N", 0.8333, 0.6667, 0.5112], ["N", 0.8333, 0.1667, 0.5112], ["Ga", 0.0, 0.5, 0.4709], ["Ga", 0.1667, 0.8333, 0.4709], ["Ga", 0.0, 0.0, 0.4709], ["Ga", 0.1667, 0.3333, 0.4709], ["Ga", 0.3333, 0.6667, 0.4709], ["Ga", 0.3333, 0.1667, 0.4709], ["Ga", 0.5, 0.5, 0.4709], ["Ga", 0.6667, 0.8333, 0.4709], ["Ga", 0.5, 0.0, 0.4709], ["Ga", 0.6667, 0.3333, 0.4709], ["Ga", 0.8333, 0.6667, 0.4709], ["Ga", 0.8333, 0.1667, 0.4709], ["N", 0.1667, 0.6667, 0.4577], ["N", 0.3333, 1.0, 0.4577], ["N", 0.1667, 0.1667, 0.4577], ["N", 0.3333, 0.5, 0.4577], ["N", 0.5, 0.8333, 0.4577], ["N", 0.5, 0.3333, 0.4577], ["N", 0.6667, 0.6667, 0.4577], ["N", 0.8333, 1.0, 0.4577], ["N", 0.6667, 0.1667, 0.4577], ["N", 0.8333, 0.5, 0.4577], ["N", 0.0, 0.8333, 0.4577], ["N", 1.0, 0.3333, 0.4577], ["Ga", 0.1667, 0.6667, 0.4174], ["Ga", 0.3333, 1.0, 0.4174], ["Ga", 0.1667, 0.1667, 0.4174], ["Ga", 0.3333, 0.5, 0.4174], ["Ga", 0.5, 0.8333, 0.4174], ["Ga", 0.5, 0.3333, 0.4174], ["Ga", 0.6667, 0.6667, 0.4174], ["Ga", 0.8333, 1.0, 0.4174], ["Ga", 0.6667, 0.1667, 0.4174], ["Ga", 0.8333, 0.5, 0.4174], ["Ga", 0.0, 0.8333, 0.4174], ["Ga", 1.0, 0.3333, 0.4174], ["N", 0.0, 0.5, 0.4042], ["N", 0.1667, 0.8333, 0.4042], ["N", 0.0, 0.0, 0.4042], ["N", 0.1667, 0.3333, 0.4042], ["N", 0.3333, 0.6667, 0.4042], ["N", 0.3333, 0.1667, 0.4042], ["N", 0.5, 0.5, 0.4042], ["N", 0.6667, 0.8333, 0.4042], ["N", 0.5, 0.0, 0.4042], ["N", 0.6667, 0.3333, 0.4042], ["N", 0.8333, 0.6667, 0.4042], ["N", 0.8333, 0.1667, 0.4042], ["Ga", 0.0, 0.5, 0.3639], ["Ga", 0.1667, 0.8333, 0.3639], ["Ga", 0.0, 0.0, 0.3639], ["Ga", 0.1667, 0.3333, 0.3639], ["Ga", 0.3333, 0.6667, 0.3639], ["Ga", 0.3333, 0.1667, 0.3639], ["Ga", 0.5, 0.5, 0.3639], ["Ga", 0.6667, 0.8333, 0.3639], ["Ga", 0.5, 0.0, 0.3639], ["Ga", 0.6667, 0.3333, 0.3639], ["Ga", 0.8333, 0.6667, 0.3639], ["Ga", 0.8333, 0.1667, 0.3639], ["N", 0.1667, 0.6667, 0.3507], ["N", 0.3333, 1.0, 0.3507], ["N", 0.1667, 0.1667, 0.3507], ["N", 0.3333, 0.5, 0.3507], ["N", 0.5, 0.8333, 0.3507], ["N", 0.5, 0.3333, 0.3507], ["N", 0.6667, 0.6667, 0.3507], ["N", 0.8333, 1.0, 0.3507], ["N", 0.6667, 0.1667, 0.3507], ["N", 0.8333, 0.5, 0.3507], ["N", 0.0, 0.8333, 0.3507], ["N", 1.0, 0.3333, 0.3507], ["H", 0.3333, 1.0, 0.3297], ["H", 0.1667, 0.1667, 0.3297], ["H", 0.3333, 0.5, 0.3297], ["H", 0.5, 0.8333, 0.3297], ["H", 0.6667, 0.6667, 0.3297], ["H", 0.6667, 0.1667, 0.3297], ["H", 0.8333, 0.5, 0.3297], ["H", 0.0, 0.8333, 0.3297], ["H", 1.0, 0.3333, 0.3297], ["Ga", 0.0044, 0.5057, 0.0014], ["Ga", 0.1706, 0.8375, 0.999], ["Ga", 0.9962, 0.0014, 0.9966], ["Ga", 0.1659, 0.3321, 0.0098], ["Ga", 0.3338, 0.6648, 0.9977], ["Ga", 0.3323, 0.1674, 0.9991], ["Ga", 0.5036, 0.4968, 0.9979], ["Ga", 0.6649, 0.8325, 0.9962], ["Ga", 0.5032, 0.0048, 0.9991], ["Ga", 0.6759, 0.3371, 0.0007], ["Ga", 0.841, 0.6683, 0.0012], ["Ga", 0.833, 0.1662, 0.0017], ["N", 0.1719, 0.6709, 0.0131], ["N", 0.3349, 0.0029, 0.0129], ["N", 0.1633, 0.1632, 0.0136], ["N", 0.3372, 0.4993, 0.013], ["N", 0.5004, 0.8329, 0.0116], ["N", 0.5037, 0.3326, 0.0126], ["N", 0.6687, 0.6671, 0.0114], ["N", 0.8307, 0.9971, 0.0124], ["N", 0.669, 0.1682, 0.0141], ["N", 0.8384, 0.5024, 0.0149], ["N", 0.0048, 0.8406, 0.0126], ["N", 0.0005, 0.3364, 0.0145], ["Ga", 0.1682, 0.6683, 0.0531], ["Ga", 0.3337, 1.0, 0.0528], ["Ga", 0.1659, 0.1625, 0.0541], ["Ga", 0.3371, 0.5033, 0.054], ["Ga", 0.5009, 0.8339, 0.0521], ["Ga", 0.5006, 0.3333, 0.0528], ["Ga", 0.667, 0.6675, 0.0523], ["Ga", 0.8326, 0.9982, 0.0526], ["Ga", 0.6659, 0.1665, 0.0536], ["Ga", 0.8334, 0.5003, 0.0542], ["Ga", 0.0013, 0.8349, 0.0527], ["Ga", 0.9975, 0.3338, 0.0549], ["N", 0.0, 0.5, 0.0667], ["N", 0.1667, 0.8333, 0.0667], ["N", 0.0, 0.0, 0.0667], ["N", 0.1667, 0.3333, 0.0667], ["N", 0.3333, 0.6667, 0.0667], ["N", 0.3333, 0.1667, 0.0667], ["N", 0.5, 0.5, 0.0667], ["N", 0.6667, 0.8333, 0.0667], ["N", 0.5, 0.0, 0.0667], ["N", 0.6667, 0.3333, 0.0667], ["N", 0.8333, 0.6667, 0.0667], ["N", 0.8333, 0.1667, 0.0667], ["Ga", 0.0, 0.5, 0.107], ["Ga", 0.1667, 0.8333, 0.107], ["Ga", 0.0, 0.0, 0.107], ["Ga", 0.1667, 0.3333, 0.107], ["Ga", 0.3333, 0.6667, 0.107], ["Ga", 0.3333, 0.1667, 0.107], ["Ga", 0.5, 0.5, 0.107], ["Ga", 0.6667, 0.8333, 0.107], ["Ga", 0.5, 0.0, 0.107], ["Ga", 0.6667, 0.3333, 0.107], ["Ga", 0.8333, 0.6667, 0.107], ["Ga", 0.8333, 0.1667, 0.107], ["N", 0.1667, 0.6667, 0.1202], ["N", 0.3333, 1.0, 0.1202], ["N", 0.1667, 0.1667, 0.1202], ["N", 0.3333, 0.5, 0.1202], ["N", 0.5, 0.8333, 0.1202], ["N", 0.5, 0.3333, 0.1202], ["N", 0.6667, 0.6667, 0.1202], ["N", 0.8333, 1.0, 0.1202], ["N", 0.6667, 0.1667, 0.1202], ["N", 0.8333, 0.5, 0.1202], ["N", 0.0, 0.8333, 0.1202], ["N", 1.0, 0.3333, 0.1202], ["Ga", 0.1667, 0.6667, 0.1605], ["Ga", 0.3333, 1.0, 0.1605], ["Ga", 0.1667, 0.1667, 0.1605], ["Ga", 0.3333, 0.5, 0.1605], ["Ga", 0.5, 0.8333, 0.1605], ["Ga", 0.5, 0.3333, 0.1605], ["Ga", 0.6667, 0.6667, 0.1605], ["Ga", 0.8333, 1.0, 0.1605], ["Ga", 0.6667, 0.1667, 0.1605], ["Ga", 0.8333, 0.5, 0.1605], ["Ga", 0.0, 0.8333, 0.1605], ["Ga", 1.0, 0.3333, 0.1605], ["N", 0.0, 0.5, 0.1737], ["N", 0.1667, 0.8333, 0.1737], ["N", 0.0, 0.0, 0.1737], ["N", 0.1667, 0.3333, 0.1737], ["N", 0.3333, 0.6667, 0.1737], ["N", 0.3333, 0.1667, 0.1737], ["N", 0.5, 0.5, 0.1737], ["N", 0.6667, 0.8333, 0.1737], ["N", 0.5, 0.0, 0.1737], ["N", 0.6667, 0.3333, 0.1737], ["N", 0.8333, 0.6667, 0.1737], ["N", 0.8333, 0.1667, 0.1737], ["Ga", 0.0, 0.5, 0.214], ["Ga", 0.1667, 0.8333, 0.214], ["Ga", 0.0, 0.0, 0.214], ["Ga", 0.1667, 0.3333, 0.214], ["Ga", 0.3333, 0.6667, 0.214], ["Ga", 0.3333, 0.1667, 0.214], ["Ga", 0.5, 0.5, 0.214], ["Ga", 0.6667, 0.8333, 0.214], ["Ga", 0.5, 0.0, 0.214], ["Ga", 0.6667, 0.3333, 0.214], ["Ga", 0.8333, 0.6667, 0.214], ["Ga", 0.8333, 0.1667, 0.214], ["N", 0.1667, 0.6667, 0.2272], ["N", 0.3333, 1.0, 0.2272], ["N", 0.1667, 0.1667, 0.2272], ["N", 0.3333, 0.5, 0.2272], ["N", 0.5, 0.8333, 0.2272], ["N", 0.5, 0.3333, 0.2272], ["N", 0.6667, 0.6667, 0.2272], ["N", 0.8333, 1.0, 0.2272], ["N", 0.6667, 0.1667, 0.2272], ["N", 0.8333, 0.5, 0.2272], ["N", 0.0, 0.8333, 0.2272], ["N", 1.0, 0.3333, 0.2272], ["H", 0.3333, 1.0, 0.2482], ["H", 0.1667, 0.1667, 0.2482], ["H", 0.3333, 0.5, 0.2482], ["H", 0.5, 0.8333, 0.2482], ["H", 0.6667, 0.6667, 0.2482], ["H", 0.6667, 0.1667, 0.2482], ["H", 0.8333, 0.5, 0.2482], ["H", 0.0, 0.8333, 0.2482], ["H", 1.0, 0.3333, 0.2482], ["Sn", 0.8619, 0.3397, 0.9411], ["Sn", 0.7144, 0.5529, 0.8185], ["O", 0.2685, 0.9433, 0.6689], ["O", 0.5947, 0.6403, 0.7], ["La", 0.1538, 0.0127, 0.9273], ["O", 0.4673, 0.5077, 0.616], ["O", 0.4974, 0.8818, 0.8851], ["O", 0.0944, 0.6946, 0.7792], ["La", 0.7373, 0.3353, 0.8721], ["La", 0.4632, 0.1488, 0.6464], ["La", 0.3965, 0.2347, 0.8047], ["O", 0.8075, 0.4499, 0.7988], ["Sn", 0.9437, 0.4968, 0.7641], ["La", 0.0513, 0.5859, 0.8261], ["La", 0.0017, 0.8488, 0.7693], ["O", 0.8829, 0.0261, 0.883], ["O", 0.2963, 0.5318, 0.6659], ["O", 0.1027, 0.7408, 0.861], ["Sn", 0.785, 0.8212, 0.699], ["O", 0.7187, 0.2015, 0.9146], ["O", 0.9658, 0.8275, 0.6926], ["O", 0.4939, 0.4817, 0.9601], ["O", 0.3002, 0.7088, 0.8203], ["O", 0.876, 0.748, 0.8098], ["La", 0.2469, 0.1663, 0.706], ["O", 0.6033, 0.6579, 0.836], ["O", 0.9587, 0.7817, 0.9153], ["O", 0.8265, 0.5593, 0.8526], ["O", 0.2841, 0.7346, 0.6981], ["O", 0.598, 0.4194, 0.9039], ["O", 0.3105, 0.1783, 0.9623], ["O", 0.7674, 0.2889, 0.7431], ["La", 0.9903, 0.6321, 0.7012], ["O", 0.1701, 0.5233, 0.6038], ["O", 0.9125, 0.4988, 0.9128], ["O", 0.2867, 0.5061, 0.8946], ["O", 0.8662, 0.22, 0.6149], ["O", 0.2439, 0.2447, 0.9085], ["O", 0.7183, 0.1468, 0.8443], ["La", 0.8575, 0.0715, 0.6501], ["O", 0.4643, 0.6453, 0.7546], ["Sn", 0.5595, 0.1855, 0.7388], ["La", 0.2658, 0.4034, 0.9411], ["La", 0.6236, 0.5395, 0.7427], ["O", 0.207, 0.9474, 0.7316], ["O", 0.1345, 0.0169, 0.8722], ["O", 0.7771, 0.9967, 0.7041], ["La", 0.4981, 0.503, 0.8734], ["O", 0.0032, 0.39, 0.7896], ["O", 0.9893, 0.0202, 0.959], ["Sn", 0.0217, 0.672, 0.9395], ["La", 0.3567, 0.8896, 0.7886], ["O", 0.272, 0.3606, 0.8164], ["O", 0.8784, 0.2757, 0.6727], ["La", 0.3157, 0.5535, 0.7131], ["O", 0.1752, 0.3061, 0.7295], ["O", 0.6717, 0.72, 0.8923], ["O", 0.5817, 0.9082, 0.7976], ["La", 0.2807, 0.7278, 0.6453], ["Sn", 0.34, 0.9277, 0.7075], ["La", 0.812, 0.0242, 0.9302], ["La", 0.4252, 0.6047, 0.8033], ["O", 0.3583, 0.0168, 0.9126], ["O", 0.7951, 0.8025, 0.7415], ["O", 0.8347, 0.6543, 0.6188], ["O", 0.3531, 0.0226, 0.8233], ["O", 0.0806, 0.1622, 0.673], ["O", 0.6463, 0.3301, 0.6184], ["La", 0.5103, 0.2247, 0.9353], ["O", 0.1709, 0.8137, 0.6139], ["O", 0.0572, 0.6342, 0.6565], ["O", 0.8666, 0.6614, 0.9642], ["O", 0.0528, 0.4891, 0.7302], ["O", 0.03, 0.3339, 0.9203], ["O", 0.4878, 0.9735, 0.6198], ["La", 0.8706, 0.4243, 0.6404], ["O", 0.1752, 0.8351, 0.9608], ["O", 0.3135, 0.1708, 0.6166], ["O", 0.4612, 0.2963, 0.7384], ["O", 0.5661, 0.4933, 0.789], ["La", 0.6572, 0.9098, 0.8564], ["O", 0.3289, 0.6346, 0.9608], ["La", 0.9251, 0.7977, 0.8675], ["O", 0.7085, 0.3516, 0.9633], ["La", 0.1027, 0.2083, 0.8718], ["O", 0.0074, 0.41, 0.8619], ["O", 0.8613, 0.597, 0.7441], ["O", 0.8679, 0.1047, 0.7681], ["La", 0.6948, 0.6362, 0.9338], ["O", 0.7677, 0.8217, 0.6571], ["La", 0.9297, 0.241, 0.7154], ["La", 0.2458, 0.3324, 0.6409], ["O", 0.0124, 0.5074, 0.9633], ["O", 0.8579, 0.1885, 0.9646], ["La", 0.4126, 0.8393, 0.9324], ["O", 0.3951, 0.3107, 0.6695], ["O", 0.9878, 0.016, 0.6166], ["O", 0.5606, 0.3698, 0.8412], ["O", 0.4912, 0.1286, 0.699], ["La", 0.7483, 0.1922, 0.7984], ["La", 0.0269, 0.8554, 0.6428], ["La", 0.3108, 0.9281, 0.8664], ["O", 0.5112, 0.0247, 0.962], ["La", 0.6591, 0.9019, 0.7535], ["O", 0.182, 0.6929, 0.9144], ["La", 0.629, 0.5621, 0.6526], ["La", 0.1073, 0.2534, 0.7776], ["O", 0.5314, 0.1515, 0.7796], ["Sn", 0.1041, 0.5098, 0.8955], ["O", 0.7773, 0.5015, 0.675], ["O", 0.6656, 0.8309, 0.9576], ["O", 0.4815, 0.964, 0.7392], ["O", 0.1582, 0.0805, 0.7834]]}, "definitions": "The barrier for holes is the channel's valence edge less the insulator's, and that for electrons is the insulator's conduction edge less the channel's. By our own rule, the glass's valence edge passes over one filled level for every 20 anions, which in oxides usually puts it 0.2 to 0.7 eV under the highest, and with nitrogen can put it further. Its conduction edge passes over up to as many empty levels that are spread over fewer than ten atoms.", "run_times": ["r²SCAN and HSE06 on the channel's crystal (4 atoms): 11 s on 16 vCPUs (Intel Xeon).", "melt, quench and vibrations of the glass with PET-MAD, 6 runs (91 atoms): 1,310 to 1,636 s each on 4 vCPUs (AMD EPYC).", "r²SCAN relaxation of the glass in the DFT code, 6 runs (91 atoms): 396 to 929 s each on 16 vCPUs (Intel Xeon).", "levels of the glass in the DFT code, once with HSE06 and twice with dielectric-dependent PBE0, 6 runs (91 atoms): 290 to 1,377 s each on 16 vCPUs (Intel Xeon).", "melt and quench of the insulator on the channel with PET-MAD, 10 runs (281 atoms): 1,137 to 1,614 s each on 16 vCPUs (AMD EPYC).", "r²SCAN relaxation of the stack in the DFT code, 10 runs (371 atoms): 678 to 2,433 s each on 16 vCPUs (AMD EPYC, Intel Xeon)."]}